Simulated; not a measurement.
{"formula": "ReGaGe", "space_group": "I4mm", "property": "orbital make-up of the electronic states", "method": {"name": "r²SCAN, with Löwdin's projections of the states", "program": "our DFT code", "known_error": "In our tests on 61 crystals, our DFT code and VASP agreed within 0.05 eV on a centre and 1 point on a share nine times in ten, but another choice of orbitals often changes a share by 10 to 60% of itself, and typically moves a centre by 0.1 eV, or by 0.3 for an early metal's d and 0.7 for a metal's p."}, "notes": ["Our DFT code projects the states on free atoms' orbitals, made orthogonal by Löwdin's method, and our own script averages over energy, so counts and shares are approximate.", "A shell's centre is the mean energy of the middle 80% of its filled states, over all its element's atoms, and its marks are the means around their 10% and 90% points. Its count includes its share of the bonds, so a formally empty shell has one too.", "Energies are from the valence-band top, and states are counted down to −12 eV, or −17 for Ga 4s, Ga 4p, Ge 4s and Ge 4p. A shell may have gaps between its marks, so its centre is a mean and needn't be a level. Weight in a distant band can pull a mark far out, and the centre too.", "The shares of the highest filled and the lowest empty state are means over any states that are degenerate with them. Those within 0.3 eV can differ, since a flatter band nearby can outweigh that state.", "The rest of the states lies in shells that aren't named, such as most elements' outer s, or in no orbital, as between the atoms. Most metals' empty p shells aren't projected on, so their neighbours' counts and shares take in part of that weight.", "These states are calculated without spin–orbit coupling, which would split Re 5d, and could mix or swap the make-up of the band edges.", "The remaining notes are on the crystal's structure and ground state.", "In an intermetallic compound, boride, carbide or silicide of a transition metal, the gap in r²SCAN can be too wide as well as too narrow."], "structure": {"cell": {"a": 3.258, "c": 8.144}, "sites": [["Re", "2a", 0, 0, 0], ["Ga", "2a", 0, 0, 0.331], ["Ge", "2a", 0, 0, 0.6571]], "relaxed_in": "r²SCAN", "starting_structure": "a calculated one, made by putting other elements into a structure from the Materials Project or the Crystallography Open Database and relaxing it with the learned potential PET-OMat"}, "values": {"filled_shells": {"Re 5d": {"electrons_per_atom": 6.2, "centre_eV": -2.78, "lower_mark_eV": -6.4, "upper_mark_eV": -1.0}, "Ga 4s": {"electrons_per_atom": 1.0, "centre_eV": -7.16, "lower_mark_eV": -11.8, "upper_mark_eV": -2.5}, "Ga 4p": {"electrons_per_atom": 2.1, "centre_eV": -4.96, "lower_mark_eV": -11.2, "upper_mark_eV": -1.5}, "Ge 4s": {"electrons_per_atom": 1.2, "centre_eV": -9.25, "lower_mark_eV": -12.6, "upper_mark_eV": -3.2}, "Ge 4p": {"electrons_per_atom": 2.6, "centre_eV": -4.75, "lower_mark_eV": -9.3, "upper_mark_eV": -1.8}}, "shares_within_0.3_eV_of_the_valence_band_top_percent": {"Re 5d": 95, "Ga 4p": 2, "Ge 4p": 2, "the rest": 1}, "shares_within_0.3_eV_of_the_conduction_band_bottom_percent": {"Re 5d": 54, "Ge 4p": 21, "Ga 4p": 16, "Ga 4s": 4, "Ge 4s": 3, "the rest": 2}, "shares_of_the_highest_filled_state_percent": {"Re 5d": 99, "the rest": 1}, "shares_of_the_lowest_empty_state_percent": {"Re 5d": 57, "Ge 4p": 18, "Ga 4p": 14, "Ga 4s": 5, "Ge 4s": 4, "the rest": 2}}, "ground_state": {"method": "r²SCAN", "program": "our DFT code", "energy_above_hull_meV_per_atom": 35, "magnetic_order": "none"}, "run_times": {"this_property": ["Our DFT code, r²SCAN single point with density of states (3 atoms, 10×10×10 k-mesh, 18×18×18 k-mesh for the density of states): 20 s on 4 vCPUs (Intel Xeon)."]}}